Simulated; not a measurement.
{"formula": "CsTmZnSe3", "space_group": "Cmcm", "property": "point defect", "of": {"defect": "Cs on Tm's site"}, "method": {"name": "HSE06 supercell at one k-point, with the atoms held where r²SCAN+rVV10 left them after a search in PBEsol, and corrected for its size", "program": "VASP 6.6.1, with our DFT code for the band gap and the permittivities, and pydefect 0.10.1 for the correction", "known_error": "This sort of defect wasn't checked systematically, but donors' levels deeper than 0.1 eV were 0.3 eV from measured ones on average, and anion vacancies' 0.5 eV; it binds localised holes less deeply than our study in r²SCAN, by up to 2 eV in the widest gaps."}, "notes": ["Charges from +2 to −2 were calculated, in a supercell of 48 atoms whose images lie 10.0 Å apart. There, at one mean-value k-point, away from Γ, VASP relaxed 15 defect structures with PBEsol, and then, with r²SCAN+rVV10, the best at each charge that the defect held. A relaxation stops, often at its first step in the second functional, once it is predicted to gain under 4 meV more in the first or 8 meV in the second, and that gain is counted. One that runs out of steps may have up to 50 meV left. The size correction (after Kumagai and Oba) uses a static permittivity of 6.7 to 12.2 by axis.", "This Cs has no valence electron left to give once the defect's charge is −2, so at 0 the further holes are on the host's atoms. Only the nearest neighbours are listed, so longer bonds may be left out.", "The remaining notes are on the crystal's structure and ground state.", "Tm is calculated as trivalent, with its 4f electrons held in the core, so their moment and levels are left out. Its PAW file is pslibrary's, regenerated with an added f projector that was set by agreement with VASP.", "Tm's empty 4f level may really lie below the conduction band, and narrow the gap.", "The gap in r²SCAN+rVV10 is usually too narrow, unless a real 4f level lies inside it."], "caution": "Some of these results are doubtful; see the notes after them.", "values": {"host_band_gap_eV": 3.07, "stable_charges": [0, -2], "further_charges_may_be_stable": true, "transition_levels": [{"charges": "0/-2", "above_valence_band_eV": 1.0, "below_conduction_band_eV": 2.06}]}, "structure": {"cell": {"a": 4.08, "b": 15.806, "c": 10.761}, "sites": [["Cs", "4c", 0, 0.2583, 0.25], ["Tm", "4a", 0, 0, 0], ["Zn", "4c", 0, 0.5407, 0.25], ["Se", "4c", 0, 0.946, 0.25], ["Se", "8f", 0, 0.3822, 0.5556]], "relaxed_in": "r²SCAN+rVV10", "starting_structure": "a measured one from the Crystallography Open Database"}, "ground_state": {"method": "r²SCAN+rVV10", "program": "our DFT code", "energy_above_hull_meV_per_atom": 0, "magnetic_order_without_4f_moments": "none"}, "notes_on_the_results": {"notes": ["VASP then ran HSE06 on three of the defect's structures and on the perfect cell, with the atoms held. Those are the states that were stable in r²SCAN or might become so, and the hybrid hasn't tested any other charge. The valence-band top is the perfect cell's highest level, moved by r²SCAN's step from its k-point to the true top, and the gap of 3.1 eV is HSE06's by our DFT code. The 4f electrons of Tm are held in the core, so any band edge, level or trapping that they would bring is left out.", "As the Fermi level rises through the gap, the defect's charge goes from 0 to −2. (0/−2) lies 1.00 eV above the valence-band top and 2.06 eV below the conduction-band bottom. It takes more than one electron at once (negative U), and there the charge −1 lies 0.12 eV higher. No positive state was found to be stable in the gap.", "Counting from the valence-band top, the study from r²SCAN+rVV10's energies, in the same gap, has (0/−1) unsettled at 0.69 eV; (−1/−2) at 1.24 eV. That study's energy at a charge of −1 isn't plain r²SCAN's, whose self-interaction tends to spread a carrier. The trapped hole's energy is taken from its orbital, as calculated in the same structure without that carrier.", "At a charge of −2, it has 6 Se at 3.09 to 3.27 Å and 4 Zn at 3.43 to 3.49 Å, where Tm had 6 Se at 2.82 Å and 4 Zn at 3.44 Å. At a charge of 0, it has 4 Se at 3.11 to 3.38 Å and 2 Zn at 3.49 to 3.65 Å, where Tm had 6 Se at 2.82 Å and 4 Zn at 3.44 Å (of which 2 Zn are now 3.89 to 4.15 Å away and 2 Se are now 3.89 to 4.27 Å away), and lies 1.7 Å off the site, and one Se atom has moved 1.4 Å away from the defect's site, and two Se have formed a bond of 2.45 Å.", "With self-interaction taken out, the study in r²SCAN traps a hole 1.24 eV from the valence-band top, at a charge of −1. Methods can differ by half an eV or more on such a carrier, even on one structure.", "At a charge of +1, r²SCAN+rVV10's own state would be stable. It is left out, since this method can't put a further hole's energy on the same footing as the trapped first one's, so the defect may well turn positive.", "HSE06 often makes so wide a gap too narrow, by a few tenths of an eV or, in the widest, by over 2 eV, so levels may lie further from one edge or both than is given, and one just inside the true gap may be missed."]}, "run_times": {"this_property": ["Our DFT code, r²SCAN single point, 2 runs (12 atoms): 14 s (48 k-points) and 20 s (120 k-points) on 4 vCPUs (Intel Xeon).", "Our DFT code, r²SCAN single point with band energies (12 atoms, 48 k-points, bands at 52 k-points): 13 s on 16 vCPUs (Intel Xeon).", "Our DFT code, r²SCAN single point with band energies, 2 runs (12 atoms): 13 s (48 k-points, bands at 8 k-points) and 27 s (81 k-points, bands at 4 k-points) on 4 vCPUs (Intel Xeon).", "Our DFT code, HSE06 single point with band energies (12 atoms, 48 k-points, bands at 1 k-point): 2.8 min on 16 vCPUs (Intel Xeon).", "Our DFT code, r²SCAN DFPT Γ-point phonons, permittivity and Born charges with their ground state (12 atoms, 81 k-points, 768-point k-mesh for the field's response in a reduced basis): 26 min on 16 vCPUs (Intel Xeon).", "pydefect, finite-size charge corrections, 25 runs: 2 to 7 s each on 4 vCPUs, summing to 75 s.", "Its runs, timed or not, include those on the perfect crystal, and the semilocal search for the defect's structures."]}}